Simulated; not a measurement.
{"formula": "Zr3GeN", "space_group": "Cmcm", "property": "orbital make-up of the electronic states", "method": {"name": "r²SCAN, with Löwdin's projections of the states", "program": "our DFT code", "known_error": "In our tests on 61 crystals, our DFT code and VASP agreed within 0.05 eV on a centre and 1 point on a share nine times in ten, but another choice of orbitals often changes a share by 10 to 60% of itself, and typically moves a centre by 0.1 eV, or by 0.3 for an early metal's d and 0.7 for a metal's p."}, "notes": ["Our DFT code projects the states on free atoms' orbitals, made orthogonal by Löwdin's method, and our own script averages over energy, so counts and shares are approximate.", "A shell's centre is the mean energy of the middle 80% of its filled states, over all its element's atoms, and its marks are the means around their 10% and 90% points. Its count includes its share of the bonds, so a formally empty shell has one too.", "What a shell has below the lowest energy that is counted, as in the 2s bands of N, O and F, is left out, so its count can be short.", "Energies are from the Fermi level, and states are counted down to −12 eV, or −17 for Ge 4s. A shell may have gaps between its marks, so its centre is a mean and needn't be a level. Weight in a distant band can pull a mark far out, and the centre too.", "Densities of states are of both spins, and are converged to about 5%, except beside narrow peaks and in dips. Those at the Fermi level are averaged over about 0.1 eV, so beside a steep edge they take in its tail.", "The rest of the states lies in shells that aren't named, such as most elements' outer s, or in no orbital, as between the atoms. Most metals' empty p shells aren't projected on, so their neighbours' counts and shares take in part of that weight."], "structure": {"cell": {"a": 3.501, "b": 11.17, "c": 8.637}, "sites": [["Zr", "4c", 0, 0.0583, 0.25], ["Zr", "8f", 0, 0.3706, 0.052], ["Ge", "4c", 0, 0.7475, 0.25], ["N", "4a", 0, 0, 0]], "relaxed_in": "r²SCAN", "starting_structure": "a calculated one from the Alexandria database"}, "values": {"filled_shells": {"Zr 4d": {"electrons_per_atom": 2.9, "centre_eV": -2.2, "lower_mark_eV": -5.7, "upper_mark_eV": -0.4}, "Ge 4s": {"electrons_per_atom": 1.3, "centre_eV": -9.0, "lower_mark_eV": -9.6, "upper_mark_eV": -6.7}, "Ge 4p": {"electrons_per_atom": 3.1, "centre_eV": -2.78, "lower_mark_eV": -4.4, "upper_mark_eV": -1.2}, "N 2p": {"electrons_per_atom": 4.1, "centre_eV": -4.77, "lower_mark_eV": -5.6, "upper_mark_eV": -3.3}}, "states_at_the_fermi_level_per_eV_per_atom": 0.44, "mean_states_per_eV_per_atom_in_ranges_from_the_fermi_level": {"−1.5 to 0 eV": 0.66, "−0.3 to 0 eV": 0.51, "0 to 0.3 eV": 0.33, "0 to 1.5 eV": 0.43}, "shares_at_the_fermi_level_percent": {"Zr 4d": 85, "Ge 4p": 6, "N 2p": 2, "the rest": 6}, "states_at_the_fermi_level_per_eV_per_atom_of_its_element": {"Zr 4d": 0.62, "Ge 4s": 0.01, "Ge 4p": 0.13, "N 2p": 0.053}}, "ground_state": {"method": "r²SCAN", "program": "our DFT code", "energy_above_hull_meV_per_atom": 0, "magnetic_order": "none"}, "notes_on_the_results": {"notes": ["Within 1.5 eV of the Fermi level the density of states, per eV and atom and averaged over about 0.1 eV, is highest (0.80) at −1.20 eV. It stays above half of that from −1.63 to +0.03 eV. Within 1.5 eV of the Fermi level it is lowest (0.27) at +0.35 eV."]}, "run_times": {"this_property": ["Our DFT code, r²SCAN single point with density of states (10 atoms, 484 k-points, 3,200-point k-mesh for the density of states): 35 s on 16 vCPUs (AMD EPYC)."]}}